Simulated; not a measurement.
{"formula": "Ba2PdGe6", "space_group": "P-3m1", "property": "electric field gradients and quadrupole couplings", "method": {"name": "r²SCAN", "program": "our DFT code", "known_error": "In our tests on 74 crystals, 83 quadrupole couplings of various elements lay typically 10% from the measured ones, and within 25% four times in five, though small ones can be far off."}, "notes": ["The gradients are for atoms at rest. Vzz is the tensor's principal value of largest size. A coupling is the size of eQVzz/h, for the isotope's tabulated quadrupole moment Q (Stone, IAEA, INDC(NDS)-0833, 2021).", "The gradient at Pd is what is left of large parts that cancel. In our repeats of gradients over 0.3 × 10²¹ V/m² that passed our other checks, our DFT code's and VASP's sizes differed by over a quarter at 3 of 36 sites of Pd and 12 of 55 of Pt."], "caution": "Some of these results are doubtful; see the notes after them.", "structure": {"cell": {"a": 6.71, "c": 5.606}, "sites": [["Ba", "2d", "1/3", "2/3", 0.1705], ["Pd", "1a", 0, 0, 0], ["Ge", "6i", 0.1512, 0.8488, 0.6671]], "relaxed_in": "r²SCAN", "starting_structure": "a calculated one from the Alexandria database"}, "values": {"sites": {"Ba": {"Vzz_1e21_V_per_m2": -1.72, "asymmetry": 0.0, "Vzz_axis": "along c", "isotope": "137Ba", "quadrupole_coupling_size_MHz": 9.82, "highest_NQR_line_MHz": 4.91}, "Pd": {"Vzz_1e21_V_per_m2": -9.3, "asymmetry": 0.0, "isotope": "105Pd", "quadrupole_coupling_size_MHz": 148, "highest_NQR_line_MHz": 44.5}, "Ge": {"Vzz_1e21_V_per_m2": -8.36, "asymmetry": 0.35, "isotope": "73Ge", "quadrupole_coupling_size_MHz": 39.6, "highest_NQR_line_MHz": 6.54}}}, "ground_state": {"method": "r²SCAN", "program": "our DFT code", "energy_above_hull_meV_per_atom": 69, "magnetic_order": "none"}, "notes_on_the_results": {"notes": ["At Pd and Ge, a coarser mesh of k-points may change the gradient by up to a quarter, or by 0.04 × 10²¹ V/m² where it is small."]}, "run_times": {"this_property": ["Our DFT code, r²SCAN single point with electric field gradients, 2 runs (9 atoms): 13 s (900 k-points) and 28 s (2,205 k-points) on 16 vCPUs (Intel Xeon)."]}}